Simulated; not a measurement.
{"formula": "CeSiBO5", "space_group": "P3_1", "property": "phonon spectrum", "method": {"name": "harmonic phonons by finite displacements in r²SCAN+U", "program": "The DFT code for the forces and phonopy 4.13 for the interpolation, with our own scripts for the force constants and sums", "known_error": "In our tests of r²SCAN on magnetic insulators, mostly with a U, the highest optical frequency at Γ, without any longitudinal shift, was typically 1% from the measured one and at worst 35% (17 crystals), and the entropy, which lacks the spins' part, up to 22% too low (4)."}, "notes": ["The force constants are from frozen waves at 4 distinct wavevectors, on a superlattice that is at least 13 Å across.", "The LO–TO splitting is from Born charges and ε∞ found by perturbation theory with PBEsol+U, on the crystal as relaxed in PBEsol+U, with a U of 4 eV on Ce, so the longitudinal modes and the highest frequency are less sure than the rest.", "The optical frequencies at Γ are without the shift of the longitudinal modes.", "The sums over the modes are given whether or not the crystal survives to each temperature, and leave out anharmonicity, thermal expansion and the spins' part.", "An instability between the calculated wavevectors could be missed, as could a weak one to a uniform strain.", "The Debye temperature is that of a Debye spectrum with the same mean frequency, and can lie far from the usual one, which rests on the sound waves.", "The dispersion's lines are in the reciprocal axes of the conventional cell, and run from Γ up to the wave that doubles the primitive cell. A point with * is interpolated, which is least sure for the lowest branches, and can make a real mode imaginary. At ζ = 0 the longitudinal modes have their shift for that direction.", "The remaining notes are on the crystal's structure and ground state.", "In our tests on UO₂, CeO₂ and CeF₃, the gap in r²SCAN+U was about 1 to 3 eV too narrow (against the measured gaps in Chen and Kaltsoyannis, J. Phys. Chem. C 126, 11426, 2022; Lukens et al., Chemical Science, 2023; and Itoh et al., Journal of Luminescence, 2009).", "r²SCAN+U can choose the wrong magnetic order, or give one to a crystal that really has none."], "caution": "The crystal's structure or ground state is in some doubt; see the notes after the results.", "values": {"has_imaginary_modes": false, "highest_frequency_cm-1": 1159, "optical_frequencies_at_gamma_cm-1": [90, 101, 101, 113, 113, 120, 143, 149, 149, 163, 179, 180, 180, 193, 200, 200, 250, 250, 256, 282, 282, 300, 311, 311, 338, 366, 366, 369, 400, 403, 403, 443, 443, 466, 480, 480, 484, 529, 530, 530, 560, 560, 607, 647, 647, 676, 737, 737, 821, 821, 830, 859, 869, 869, 902, 920, 920, 955, 975, 975, 985, 1011, 1020, 1020, 1029, 1031, 1031, 1142, 1142], "highest_longitudinal_frequency_at_gamma_cm-1": 1145, "frequencies_at_zone_boundary_cm-1": {"A": [69, 80, 80, 91, 122, 123, 123, 136, 136, 155, 162, 162, 179, 180, 180, 199, 199, 199, 224, 259, 259, 277, 285, 285, 294, 294, 338, 347, 347, 370, 382, 382, 399, 406, 409, 409, 457, 464, 464, 517, 517, 550, 550, 560, 596, 624, 624, 653, 665, 665, 787, 826, 834, 834, 859, 859, 882, 912, 912, 915, 960, 960, 996, 997, 997, 1007, 1039, 1039, 1066, 1095, 1154, 1154], "M": [79, 82, 90, 94, 99, 114, 118, 130, 139, 147, 154, 159, 168, 175, 181, 188, 196, 211, 229, 236, 244, 259, 263, 272, 293, 302, 329, 341, 353, 360, 371, 385, 406, 425, 445, 454, 470, 484, 496, 505, 514, 518, 533, 563, 564, 601, 645, 649, 676, 737, 744, 818, 823, 827, 859, 882, 896, 902, 921, 927, 971, 975, 983, 991, 1009, 1014, 1024, 1041, 1050, 1094, 1136, 1142], "L": [79, 89, 104, 107, 116, 117, 133, 139, 144, 145, 157, 166, 175, 183, 187, 196, 211, 216, 233, 244, 252, 270, 282, 293, 299, 316, 326, 338, 354, 360, 381, 390, 394, 401, 413, 416, 450, 470, 471, 522, 529, 536, 547, 554, 592, 617, 620, 647, 659, 662, 789, 826, 828, 834, 866, 872, 902, 906, 912, 917, 950, 960, 991, 996, 1006, 1020, 1031, 1036, 1068, 1120, 1122, 1142]}, "dispersion_cm-1": {"(ζ, 0, 0)": {"ζ = 0": [0, 0, 0, 90, 101, 101, 113, 114, 120, 143, 149, 150, 163, 179, 180, 193, 198, 200, 240, 250, 255, 256, 282, 282, 300, 311, 313, 338, 366, 369, 370, 400, 403, 404, 443, 458, 466, 480, 484, 489, 529, 530, 531, 560, 563, 607, 647, 650, 676, 737, 746, 821, 823, 830, 859, 869, 902, 902, 920, 955, 964, 975, 976, 985, 1011, 1020, 1023, 1029, 1031, 1096, 1142, 1145], "ζ = 1/4*": [51, 54, 83, 95, 101, 103, 117, 122, 130, 148, 150, 155, 164, 174, 183, 195, 199, 207, 221, 246, 252, 258, 272, 277, 297, 304, 318, 338, 359, 364, 372, 391, 404, 416, 448, 453, 467, 480, 492, 498, 522, 524, 532, 561, 565, 604, 646, 649, 676, 737, 745, 820, 822, 829, 859, 875, 898, 903, 919, 942, 967, 977, 979, 988, 1007, 1016, 1024, 1035, 1043, 1095, 1139, 1143], "ζ = 1/2": [79, 82, 90, 94, 99, 114, 118, 130, 139, 147, 154, 159, 168, 175, 181, 188, 196, 211, 229, 236, 244, 259, 263, 272, 293, 302, 329, 341, 353, 360, 371, 385, 406, 425, 445, 454, 470, 484, 496, 505, 514, 518, 533, 563, 564, 601, 645, 649, 676, 737, 744, 818, 823, 827, 859, 882, 896, 902, 921, 927, 971, 975, 983, 991, 1009, 1014, 1024, 1041, 1050, 1094, 1136, 1142]}, "(ζ, ζ, 0)": {"ζ = 0": [0, 0, 0, 90, 101, 101, 113, 114, 120, 143, 149, 150, 163, 179, 180, 193, 198, 200, 240, 250, 255, 256, 282, 282, 300, 311, 313, 338, 366, 369, 370, 400, 403, 404, 443, 458, 466, 480, 484, 489, 529, 530, 531, 560, 563, 607, 647, 650, 676, 737, 746, 821, 823, 830, 859, 869, 902, 902, 920, 955, 964, 975, 976, 985, 1011, 1020, 1023, 1029, 1031, 1096, 1142, 1145], "ζ = 1/3*": [80, 83, 85, 98, 102, 104, 114, 129, 133, 143, 159, 167, 169, 171, 180, 189, 199, 200, 228, 245, 249, 249, 260, 262, 299, 318, 325, 341, 354, 360, 372, 394, 395, 432, 448, 450, 474, 476, 494, 508, 514, 516, 531, 562, 565, 600, 645, 649, 676, 736, 744, 823, 824, 824, 860, 885, 889, 904, 920, 923, 973, 975, 983, 996, 1008, 1010, 1020, 1043, 1074, 1076, 1136, 1140], "ζ = 1/2": [79, 82, 90, 94, 99, 114, 118, 130, 139, 147, 154, 159, 168, 175, 181, 188, 196, 211, 229, 236, 244, 259, 263, 272, 293, 302, 329, 341, 353, 360, 371, 385, 406, 425, 445, 454, 470, 484, 496, 505, 514, 518, 533, 563, 564, 601, 645, 649, 676, 737, 744, 818, 823, 827, 859, 882, 896, 902, 921, 927, 971, 975, 983, 991, 1009, 1014, 1024, 1041, 1050, 1094, 1136, 1142]}, "(0, 0, ζ)": {"ζ = 0": [0, 0, 0, 91, 101, 101, 113, 113, 122, 143, 149, 149, 164, 180, 180, 193, 200, 200, 248, 250, 250, 257, 282, 282, 300, 311, 311, 340, 366, 366, 376, 401, 403, 403, 443, 443, 466, 480, 480, 491, 530, 530, 551, 560, 560, 610, 647, 647, 676, 737, 737, 821, 821, 847, 861, 869, 869, 903, 920, 920, 956, 975, 975, 998, 1020, 1020, 1026, 1031, 1031, 1124, 1142, 1142], "ζ = 1/4*": [45, 46, 83, 99, 99, 114, 115, 126, 127, 149, 150, 154, 179, 183, 190, 197, 201, 202, 230, 236, 262, 267, 275, 280, 300, 306, 328, 334, 361, 371, 372, 397, 398, 399, 420, 450, 463, 464, 478, 502, 515, 537, 553, 559, 586, 605, 646, 650, 672, 684, 776, 822, 825, 844, 857, 863, 877, 906, 917, 918, 961, 962, 988, 990, 1014, 1015, 1032, 1034, 1047, 1116, 1135, 1158], "ζ = 1/2": [69, 80, 80, 91, 122, 123, 123, 136, 136, 155, 162, 162, 179, 180, 180, 199, 199, 199, 224, 259, 259, 277, 285, 285, 294, 294, 338, 347, 347, 370, 382, 382, 399, 406, 409, 409, 457, 464, 464, 517, 517, 550, 550, 560, 596, 624, 624, 653, 665, 665, 787, 826, 834, 834, 859, 859, 882, 912, 912, 915, 960, 960, 996, 997, 997, 1007, 1039, 1039, 1066, 1095, 1154, 1154]}}, "density_of_states": {"bin_width_cm-1": 100, "percent_of_modes": [5, 18, 12, 11, 9, 8, 6, 2, 8, 10, 8, 3]}, "mean_frequency_cm-1": 521, "mean_frequency_by_element_cm-1": {"Ce": 133, "Si": 593, "B": 840, "O": 520}, "debye_temperature_of_the_mean_frequency_K": 999, "widest_gap_cm-1": 27, "branch_groups": [{"branches": 48, "range_cm-1": [0, 653], "kinetic_energy_percent": {"O": 66, "Ce": 19, "Si": 11}}, {"branches": 3, "range_cm-1": [659, 791], "kinetic_energy_percent": {"O": 70, "B": 25}}, {"branches": 3, "range_cm-1": [818, 847], "kinetic_energy_percent": {"O": 58, "Si": 23, "B": 19}}, {"branches": 18, "range_cm-1": [857, 1159], "kinetic_energy_percent": {"O": 53, "B": 32, "Si": 15}}], "zero_point_energy_meV_per_atom": 96.9, "vibrational_free_energy_meV_per_atom": {"50 K": 97, "100 K": 96, "200 K": 89, "298 K": 76, "600 K": 8, "1000 K": -132}, "vibrational_entropy_J_per_K_mol_atoms": {"50 K": 0.9, "100 K": 3.5, "200 K": 9.5, "298 K": 14.9, "600 K": 27.8, "1000 K": 39.3}, "isochoric_heat_capacity_J_per_K_mol_atoms": {"50 K": 2.1, "100 K": 5.9, "200 K": 11.5, "298 K": 15.4, "600 K": 21.2, "1000 K": 23.4}, "isochoric_specific_heat_at_298_K_J_per_g_K": 0.476, "mean_on_site_force_constant_N_per_m": {"Ce": 185, "Si": 746, "B": 495, "O": 338}, "rms_displacement_along_one_axis_at_298_K_Å": {"Ce": 0.068, "Si": 0.061, "B": 0.067, "O": 0.083}, "rms_displacement_along_one_axis_at_0_K_Å": {"Ce": 0.032, "Si": 0.04, "B": 0.05, "O": 0.055}, "rms_displacement_by_axis_at_298_K_Å": {"Ce": {"c": 0.069, "perpendicular to c": 0.067}, "Si": {"c": 0.058, "perpendicular to c": 0.062}, "B": {"c": 0.065, "perpendicular to c": 0.068}, "O": {"c": 0.078, "perpendicular to c": 0.085}}}, "structure": {"cell": {"a": 6.858, "c": 6.698}, "sites": [["Ce", "3a", 0.0006, 0.412, 0], ["Si", "3a", 0.0018, 0.4168, 0.4989], ["B", "3a", -0.0141, 0.8852, 0.0264], ["O", "3a", -0.0057, 0.0535, 0.8912], ["O", "3a", 0.14, 0.3315, 0.3524], ["O", "3a", 0.1484, 0.6035, 0.6631], ["O", "3a", 0.3486, 0.1538, 0.3084], ["O", "3a", 0.5275, 0.3913, 0.6718]], "relaxed_in": "r²SCAN+U (U = 1 eV on Ce)", "starting_structure": "a measured one from the Crystallography Open Database"}, "ground_state": {"method": "r²SCAN+U", "program": "dft", "energy_above_hull_meV_per_atom": 0, "magnetic_order": "ferromagnetic", "kind_of_order_is_decided_in_this_method": false}, "notes_on_the_results": {"notes": ["The zone's boundary is listed only where a wave doubles the cell. The softest mode there has 66% of its kinetic energy on Ce and 25% on O, and moves the atoms mostly perpendicular to c.", "The forces are those of its calculated ferromagnetic order at 0 K.", "The remaining notes are on the crystal's structure and ground state.", "The magnetic order is undecided, since the lowest states are too close to rank with confidence."]}, "run_times": {"this_property": ["r²SCAN+U single point, 217 runs (spin-polarised): from 90 s (24 atoms, 96 k-points) to 9.0 min (48 atoms, 48 k-points) on 16 vCPUs, summing to 22 h.", "PBEsol+U single point, 4 runs (24 atoms, spin-polarised): from 25 s (3×3×3 k-mesh, light settings) to 5.7 min (4×4×4 k-mesh) on 4 vCPUs (AMD EPYC), summing to 7.6 min.", "PBEsol+U single point (24 atoms, 150 k-points, spin-polarised): 50 s on 16 vCPUs (AMD EPYC).", "PBEsol+U search for the lowest filling of the orbitals, 2 runs (24 atoms, 12 k-points, spin-polarised, light settings): 17 s to 2.6 min each on 4 vCPUs (AMD EPYC).", "PBEsol+U relaxation (24 atoms, 4×4×4 k-mesh, spin-polarised, 10 steps): 2.1 min on 16 vCPUs (AMD EPYC).", "PBEsol+U single point with band energies, 2 runs (24 atoms, 150 k-points, spin-polarised): 53 s (bands at 50 k-points) and 53 s (bands at 37 k-points) on 16 vCPUs (AMD EPYC).", "PBEsol+U DFPT permittivity and Born charges with their ground state (24 atoms, 4×4×4 k-mesh, spin-polarised): 7.6 min on 16 vCPUs (AMD EPYC).", "phonopy, phonon spectrum and thermal properties from given force constants (24 atoms): 12 s on 4 vCPUs (AMD EPYC).", "phonopy, phonon density of states from given force constants (24 atoms): 14 s on 4 vCPUs (Intel Xeon).", "phonopy, phonon dispersion from given force constants (24 atoms): 1 s on 4 vCPUs (AMD EPYC).", "Together these used 355 vCPU-hours."]}}